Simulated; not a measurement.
{"step": "AlH(CH3)I* → AlH(CH3)* + I*", "face": "γ-TiAl(110)", "about": "Part of a network of reactions for the thermal atomic layer deposition of TiAl on itself. The slab was cut from the crystal at rev-vdW-DF2's lattice (a = 2.808, c = 4.064 Å), and is 8.4 Å thick, with its lowest 57% of atoms held and Al outermost. Its indices are those of the usual four-atom cell, whose a is √2 times that one. In rev-vdW-DF2 it had the lowest surface energy, by only 1 to 3%, of 8 endings of 5 low-index faces that aren't polar, each in its smallest cell, at chemical potentials midway between those of the film's equilibria with its two neighbouring solids. In rev-vdW-DF2's tests of this slab with Cl, CO and an adatom, a finer k-mesh than the energies' moved an energy of adsorption by up to 0.02 eV (1.3%), a wider cell (where the site was the same) by 0.02 eV (1.4%), and more held layers by 0.09 eV (6.0%), where the percentages are of those energies' mean size. The film is taken to be this form of the crystal, though it may grow in another, or be amorphous. The clean slab has no moment in rev-vdW-DF2, but r²SCAN+rVV10 has a magnetic state that is 5 meV an atom lower, which isn't used.", "method": "Plane-wave PAW DFT in our DFT code. rev-vdW-DF2 made the structures and vibrations, from starts that learned potentials proposed, and r²SCAN+rVV10, optB88-vdW and RPBE are single points on those structures. optB88-vdW is close kin to rev-vdW-DF2, so their agreement shows little, and RPBE has no dispersion, so it binds large fragments too weakly. A star marks what is adsorbed. Each fragment is alone in its cell on a clean face, where a film that grows is crowded and rough. Energies are electronic, with no zero-point energy unless they say so. The slab is Al48Ti36, with its lowest 48 atoms held, in a cell of 1.37 nm² by 25 Å, with a dipole correction. Its k-mesh is 2×2 shifted for structures and 3×3 for energies, which are extrapolated from a Gaussian smearing of 0.2 eV. Each energy had a search for lower electronic states. rev-vdW-DF2's also tested for a magnet, and the other methods have spin only where it found one. Wavenumbers are with the slab held still, so by the reduced mass the stretch of a bond to one of its atoms is too low, by up to about half where that atom is much the lighter. Reactants and products are each at their lowest found, and apart, from runs that aren't among those timed here. Free molecules and solids were relaxed in rev-vdW-DF2 too, in cells and meshes of their own, and each method has one cutoff for them and the slab. Atoms count as bonded within 1.22 times the sum of their covalent radii plus 0.1 Å, and hollows of different stacking aren't told apart.", "search": "The learned potential PET-MAD began 18 scans and 40 guesses with the bonds half made, and refined the lowest, which it also tried at 24 other places. Another learned potential climbed from 32 copies of the lowest tops. DFT tried 3 of the lowest paths, and a lower one may exist. Moves between sites and conformers are taken to be faster than the step. One calculator jumped between all these structures, which is the likely cause of any warning on its trajectory's energy.", "known_errors": ["Against 15 barriers of small molecules on Ru, Rh, Ir and NiAl, derived from measurements (three are those of functionals that match molecular beams, one of them RPBE), the mean absolute error was 0.41 eV (46% of the mean size) in rev-vdW-DF2, 0.50 (55%) in r²SCAN+rVV10, 0.35 (39%) in optB88-vdW and 0.16 (18%) in RPBE. On average rev-vdW-DF2 put the 7 from the gas 0.56 eV (77%) too low, the 5 splittings on the surface 0.29 eV (31%) too low and the 3 recombinations 0.28 eV (22%) too high. In rev-vdW-DF2, 29 differences between them of over 0.2 eV (0.87 on average) were 58% off, and 86% had the right sign. So rev-vdW-DF2 missed our pass mark (0.2 eV and 25%, with differences under 50% off and 85% right in sign). RPBE met it. Trends between faces are barely tested. No measured case had a halogen, a precursor or a large ligand, or was on Mo or a silicide.", "In all 26 whole reactions that were checked against tabulated enthalpies (of metal halides, carbonyls and RuO₄), all four methods put the way from the gaseous precursor to the film too far uphill, by a mean 1.6 to 1.9 eV a molecule (47% to 57% of the mean size). Their spread doesn't show this error, and how it's shared among the steps is unknown.", "A random 162 steps were searched again on PET-MAD alone, about three times as hard and from another seed. In rev-vdW-DF2 its top was over 0.1 eV lower (about 14% of a typical barrier) in 24, and that much higher in 11. Only 10 of the lower ones were converged saddles that lead to the products, and those were at most 0.5 eV lower.", "As a test of the program alone, VASP made r²SCAN+rVV10 single points on the same structures for 1099 steps of smaller fragments without spin. Its barriers differed from our DFT code's by a mean 0.004 eV (0.6% of their mean size), and by at most 0.03."], "outcome": "The top is a saddle that was converged on DFT's forces, with a negative curvature along its mode. DFT relaxations from its two sides gave the structures before and after it. Those could stop at 0.05 eV/Å, so either may be a shelf and no true minimum.", "top_above_the_reactants_eV": {"rev-vdW-DF2": 0.05, "r²SCAN+rVV10": 0.07, "optB88-vdW": 0.06, "RPBE": 0.07, "range": "0.02 eV, of values near zero (0.02 eV without RPBE)"}, "top_above_the_free_molecule_eV": {"rev-vdW-DF2": -1.85, "r²SCAN+rVV10": -2.03, "optB88-vdW": -1.82, "RPBE": -1.17, "range": "0.86 eV, 50% of their mean size (0.21 eV without RPBE)", "signs": "agree"}, "reaction_energy_eV": {"rev-vdW-DF2": 0.04, "r²SCAN+rVV10": 0.05, "optB88-vdW": 0.05, "RPBE": 0.0, "range": "0.05 eV, of values near zero (0.01 eV without RPBE)", "signs": "too near zero to tell"}, "rates": {"about": "By transition-state theory, at kT/h over the highest in free energy of the top and the two sides, with no tunnelling, diffusion or count of equivalent paths. Where two fragments meet, a constant is per site, and is to be multiplied by both coverages. The adsorbate's atoms vibrate harmonically on a rigid slab, with imaginary modes and those under 50 cm⁻¹ raised to that, which understates the entropy of what is loosely bound.", "°C": [200, 300, 400], "forward": {"rev-vdW-DF2_zero_point_change_to_the_top_eV": -0.01, "rev-vdW-DF2_prefactor_over_the_top_at_300_°C_per_s": "2.1e+12", "log10_rate_constant_per_s": {"rev-vdW-DF2": [11.8, 11.9, 12.0], "r²SCAN+rVV10": [11.7, 11.8, 11.9], "optB88-vdW": [11.8, 11.9, 11.9], "RPBE": [11.7, 11.8, 11.9], "range": [0.1, 0.1, 0.1], "range_without_RPBE": [0.1, 0.1, 0.1]}}, "backward": {"rev-vdW-DF2_zero_point_change_to_the_top_eV": 0.0, "rev-vdW-DF2_prefactor_over_the_top_at_300_°C_per_s": "1.0e+12", "log10_rate_constant_per_s": {"rev-vdW-DF2": [11.9, 11.9, 11.9], "r²SCAN+rVV10": [11.9, 11.9, 11.9], "optB88-vdW": [11.9, 12.0, 12.0], "RPBE": [11.4, 11.5, 11.5], "range": [0.5, 0.5, 0.5], "range_without_RPBE": [0.0, 0.1, 0.1]}}, "from_the_gas": {"about": "Of an ideal gas that is trapped at every collision, and then either leaves or takes this step, on 15 sites a nm².", "collisions_per_site_and_s_at_10_Pa": [6200.0, 5600.0, 5200.0], "log10_chance_per_collision": {"rev-vdW-DF2": [0.0, 0.0, 0.0], "r²SCAN+rVV10": [0.0, 0.0, 0.0], "optB88-vdW": [0.0, 0.0, 0.0], "RPBE": [0.0, 0.0, 0.0], "range": [0.0, 0.0, 0.0], "range_without_RPBE": [0.0, 0.0, 0.0]}}}, "in_rev-vdW-DF2": {"apart": {"AlH(CH3)I*": "Al to 4 Al and 1 Ti; H to 1 Al; I to 1 Al", "AlH(CH3)*": "Al to 4 Al and 1 Ti; H to 1 Al", "I*": "I to 2 Al"}, "along_the_path": {"before": {"eV_against_the_top_on_the_structures_mesh": -0.03, "parting_Al1–I7_Å": 2.92, "bonded": "Al to 3 Al and 1 Ti; H to 1 Al; I to 1 Al"}, "top": {"eV_against_the_top_on_the_structures_mesh": 0.0, "parting_Al1–I7_Å": 3.35, "bonded": "Al to 4 Al and 1 Ti; H to 1 Al; I to 1 Al"}, "after": {"eV_against_the_top_on_the_structures_mesh": -0.06, "parting_Al1–I7_Å": 3.87, "bonded": "Al to 3 Al and 1 Ti; H to 1 Al; I to 2 Al"}}, "at_the_top": {"bonds_to_the_slab_Å": {"Al1–Al(s)": [2.62, 2.88, 2.91, 3.17], "Al1–Ti(s)": [2.69], "H6–Al(s)": [1.73], "I7–Al(s)": [2.71]}, "own_bonds_Å": {"Al1–C2": 1.97, "C2–H3": 1.1, "C2–H4": 1.1, "C2–H5": 1.1, "Al1–H6": 1.82}, "bader_charge_e": -1.17, "bader_charges_e": {"Al1": 1.08, "C2": -0.71, "H3": -0.01, "H4": 0.02, "H5": -0.0, "H6": -0.87, "I7": -0.67}, "work_function_eV": {"clean": 4.29, "with_it": 4.61}, "d_band_centre_of_the_bonded_atoms_when_clean_eV": 1.13, "largest_move_of_a_slab_atom_Å": 0.23, "wavenumbers_cm-1": "27i 25 71 99 108 112 138 193 205 521 610 641 644 1036 1164 1356 1390 1391 2925 2997 3019", "structure_Å": "Al1 0.00 0.00 1.40; C2 0.94 0.05 3.14; H3 1.58 0.95 3.22; H4 0.21 0.07 3.96; H5 1.58 -0.83 3.26; H6 -1.50 0.96 1.80; I7 -1.84 -2.50 2.66; Ti(s) 0.17 -0.29 -1.27; Al(s) -1.91 -1.69 0.08; Al(s) 2.26 -1.70 -0.02; Al(s) -2.00 1.15 0.16; Al(s) 2.29 1.10 -0.02"}}, "notes": ["No barrier was sought between the gas and its adsorbed state."], "run_times": ["a search for a fragment's poses with the learned potential PET-MAD (91 atoms): 798 s on 16 vCPUs (AMD EPYC).", "a search for a step's saddles with the learned potential PET-MAD (91 atoms): 1,254 s on 16 vCPUs (AMD EPYC).", "rev-vdW-DF2 search for a saddle and its ends in our DFT code, with the learned potential PET-MAD choosing the steps, 2 runs (91 atoms): 198 to 524 s each on 16 vCPUs (AMD EPYC).", "rev-vdW-DF2 relaxation of a slab in our DFT code (84 atoms): 24 s on 16 vCPUs (AMD EPYC).", "rev-vdW-DF2 single point on a slab in our DFT code, with a search for lower electronic states, 3 runs (84 to 91 atoms): 22 to 260 s each on 16 vCPUs (AMD EPYC).", "r²SCAN+rVV10 single point on a slab in our DFT code, with a search for lower electronic states, 2 runs (84 to 91 atoms): 85 to 164 s each on 16 vCPUs (AMD EPYC).", "optB88-vdW single point on a slab in our DFT code, with a search for lower electronic states, 2 runs (84 to 91 atoms): 35 to 83 s each on 16 vCPUs (AMD EPYC, Intel Xeon).", "RPBE single point on a slab in our DFT code, with a search for lower electronic states, 2 runs (84 to 91 atoms): 26 to 58 s each on 16 vCPUs (AMD EPYC).", "searches for saddles and their ends with a learned potential, and not DFT (91 atoms): 26 s on one shared H100.", "rev-vdW-DF2 force constants of an adsorbate by finite differences in our DFT code, 2 runs (91 atoms): 204 to 320 s each on 16 vCPUs (AMD EPYC)."]}